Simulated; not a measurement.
{"property": "capture of carriers at a defect's level", "host": "α-quartz SiO₂", "formula": "SiO2", "space_group": "P3_221", "defect": "Sn on a site of Si next to Zr on a site of Si", "symbol": "Sn_Si–Zr_Si", "level": "(+1/0)", "series": ["Capture at the levels of Sn_Si–Zr_Si in α-quartz SiO₂", "Capture at the (+1/0) level of Sn_Si in α-quartz SiO₂, alone and with a neighbouring defect", "Capture at the (+1/0) level of Zr_Si in α-quartz SiO₂, alone and with a neighbouring defect"], "method": "Every value is calculated by DFT, and not measured, in our plane-wave PAW DFT code. Each is under its method's name: the screened hybrid HSE06; DD-r²SCAN, which is r²SCAN with a share of 1/ε∞ = 0.417 of unscreened exact exchange; the middle-range hybrid HISS; or plain r²SCAN, whose gap is too narrow. The cell has 144 sites, on r²SCAN's lattice, with one mean-value k-point and smooth cutoffs centred on 510 eV (HSE06 and HISS) and 540 eV (DD-r²SCAN and r²SCAN). Each charge's start came from a search of many sites, shapes and spins in r²SCAN and HSE06, on an earlier build, or from further HSE06 relaxations that bettered it. HSE06 relaxed those starts. To find two states that a downhill path joins, one charge's structure is then given the other charge and relaxed. Each method relaxed both states at those spins, and followed each along the line through the minima, with closed shells kept unpolarised. Lower electronic states were searched for at both minima's structures, and not at the other points. The points take a looser SCF tolerance than the default, which moved a test's energy by under 0.2 meV. Where the carrier leaves its orbital on the defect, the difference of the two curves is extended as a straight line. Levels have Kumagai and Oba's correction (Phys. Rev. B 89, 195205), and count from that method's own band edges. The ions beyond the cell are added, as a second vibration that a point charge displaces, to the relaxation energies, Huang–Rhys factors, light, barriers and cross-sections. Cross-sections follow Alkauskas, Yan and Van de Walle (Phys. Rev. B 90, 075202), on each method's anharmonic curves. All take HSE06's electron–phonon coupling with the bands within 26 meV of the edge, uncorrected for the cell's charge, and a point charge's Sommerfeld factor at HSE06's harmonic mean mass. That analysis is by our own code. There is no spin–orbit coupling, dispersion term, vibrational entropy or narrowing of the gap by vibrations.", "lab_check": {"result": "This kind missed most of the marks that were set before it was compared with measurements. Only its levels passed. The figures are HSE06's, mostly for Si, Ge and GaN, and no gate oxide or silicon nitride was checked.", "levels": "Passed in HSE06 and DD-r²SCAN, and missed in the other two. 55 of 57 were found, and missed by 0.13 eV on average (10% of the gap), and by up to 0.67. DD-r²SCAN's missed by 0.13, HISS's by 0.18 and r²SCAN's by 0.28. Differences within a host missed by 0.14 eV, which is 90% of their mean size, though those over 0.2 eV had the right sign in 93% of pairs. The only three in oxides (Ga₂O₃ and ZnO) were all about 0.4 eV too shallow (34 to 71% of their depth). HSE06's gaps of GaN and AlN are 8% too narrow, and the other hybrids' 5 to 16% too wide. Oxides' gaps may be further off.", "relaxation_energies": "Missed. 20 were too large by 0.17 eV on average (53% of the measured mean), as an offset and not a factor, and the other hybrids' were larger still. In GaN about 0.07 eV of that comes from how the measured ones are defined. Changes within a host were good to 28%, and those over 0.1 eV had the right sign in 96% of pairs. Ten phonon energies were 37% too low, largely as they leave out the ions beyond the cell.", "light": "Missed. All 16 energies were too low, by 0.45 eV on average (17%; DD-r²SCAN's missed by 12% and HISS's by 11%) and by up to 1.3 in ZnO, though changes over 0.2 eV within a host all had the right sign. Ten widths in GaN were within 11% on average, but their order was unreliable.", "cross_sections": "Missed badly. 30 of 44 got a value. The 16 that release under three times their relaxation energy were off by a median factor of 10, and by up to 10⁵. The other 14 were off by a median factor of about 6,000, and by up to 10¹⁰ or more, nearly all too low, as were all 7 at attractive centres.", "barriers": "Missed. The cross-sections' own had a value for only 11, which missed by 0.02 eV on average, or as much as their size. Of the 16 classical barriers on the curves, 8 were under 0.1 eV, and the rest were 0.12 to 2.3 eV. So a high barrier or a small cross-section here doesn't show that the real capture is slow."}, "known_error": "A random sample, of 69 levels of 25 defects, was repeated in HSE06 in a cell about twice as large, at one k-point. In gaps over 2 eV the levels moved by 0.3% of the gap on average, the relaxation energies by 1.5% of their mean and the barriers by 5% of theirs. In narrower gaps those were 1.3%, 7% and 27%, the last mostly in a few cases. Cross-sections typically moved under twofold, but at worst by over 10⁵ (in Ge). By the later, fuller set of those repeats, about one in nine distances between the minima, and one in seven Huang–Rhys factors, moved by 10% or more. Searching 26 crossings in all coordinates changed their barriers by about 20% of their mean, and lowered 5 by over 0.1 eV. In a small cell, VASP's HSE06 repeated 172 sums of the two relaxation energies to 0.3% of their mean in the wider gaps, and to 0.5% in the narrower. In one more it ended in another electronic state, and was 55% higher. A barrier that rests on an extended curve is rough. Searching 61 defects again, with three times the random moves, found a lower state at 7 of their 183 stable charges (4%).", "definitions": "Q is the mass-weighted distance along the straight line from the higher charge's minimum (x = 0) to the lower's (x = 1). A charge's relaxation energy is its energy at the other's structure above its own minimum. Its phonon energy is from the cell's curvature along Q about that minimum, and its Huang–Rhys factor counts the phonons in its relaxation. A barrier on the curves is the least classical energy at which the two states meet, with the carrier at its band's edge. Tunnelling or a crossing off the line can make a real activation energy far lower, and a repulsive centre's field adds to it. Marcus's is (released − λ)²/4λ, for the mean relaxation energy λ, where the two are within twofold. A capture is inverted if it releases more than the final charge's relaxation energy. Light's energies are vertical ones, between the level and that band's edge. They're given where they lie in the gap and both charges keep the carrier on the defect, and don't show that it glows. A width is at half height, for a Gaussian. It takes one vibration along the line for all those in the cell, and so is narrower than they would give wherever soft and stiff ones both take part. A cross-section is for direct capture by many phonons alone, into one final structure, and is the coefficient over √(3kT/m), with the density-of-states mass. It leaves out capture through excited or hydrogen-like states, other vibrations, Auger capture and light, so a real one can be far larger. The carrier is taken to be in its band, though many oxides trap holes by themselves. A host's atom between the sites, with an empty site beside it, has sometimes just swung aside by about 1 Å, with its bonds whole. A small v is a vacancy.", "notes_with_values_in_HSE06_unless_they_name_another_method": ["Some of these results are doubtful; see the notes after them."], "band_gap_eV": {"HSE06": 7.82, "DD-r²SCAN": 10.58, "HISS": 8.97, "r²SCAN": 6.61}, "level_above_valence_band_eV": {"HSE06": 0.51, "DD-r²SCAN": 2.31, "HISS": 1.19, "r²SCAN": -0.23}, "distance_between_the_minima_u½Å": {"HSE06": 9.05, "DD-r²SCAN": 9.3, "HISS": 9.13, "r²SCAN": 8.99}, "longest_move_of_an_atom_Å": {"HSE06": 0.78, "DD-r²SCAN": 0.8, "HISS": 0.79, "r²SCAN": 0.75}, "part_of_each_relaxation_energy_from_ions_beyond_the_cell_eV": 0.33, "states": [{"charge": 1, "net_spin_μB": 1, "structure_in_HSE06": "One Sn lies on a 4-fold site of Si, with 4 O at 1.90 to 2.01 Å. One Zr lies between the sites, with 6 O at 1.89 to 2.74 Å. A 4-fold site of Si is empty, 2.86 Å from the Sn and 1.17 Å from the Zr. Those two atoms are 3.95 Å apart.", "relaxation_is_a_rough_one_from_an_extended_curve_in": "HSE06, HISS and r²SCAN", "relaxation_energy_eV": {"HSE06": 1.57, "DD-r²SCAN": 2.12, "HISS": 2.03, "r²SCAN": 1.22}, "phonon_energy_meV": {"HSE06": 22, "DD-r²SCAN": 23, "HISS": 23, "r²SCAN": 21}, "Huang_Rhys_factor": {"HSE06": 58.0, "DD-r²SCAN": 81.0, "HISS": 77.0, "r²SCAN": 45.0}}, {"charge": 0, "net_spin_μB": 0, "structure_in_HSE06": "One Sn lies on a 4-fold site of Si, with 4 O at 1.90 to 1.91 Å. One Zr lies 0.37 Å from a 4-fold site of Si, with 4 O at 1.91 to 1.93 Å. Those two atoms are 3.45 Å apart.", "relaxation_energy_eV": {"HSE06": 2.29, "DD-r²SCAN": 2.56, "HISS": 2.48, "r²SCAN": 2.01}, "phonon_energy_meV": {"HSE06": 24, "DD-r²SCAN": 26, "HISS": 25, "r²SCAN": 22}, "Huang_Rhys_factor": {"HSE06": 85.0, "DD-r²SCAN": 90.0, "HISS": 88.0, "r²SCAN": 80.0}}], "electron_capture": {"reaction": "Sn_Si–Zr_Si(+1) + e⁻ → Sn_Si–Zr_Si(0)", "centre": "attractive", "energy_released_eV": {"HSE06": 7.31, "DD-r²SCAN": 8.27, "HISS": 7.78, "r²SCAN": 6.84}, "barrier_on_the_curves_eV": {"HSE06": "over 2.5", "DD-r²SCAN": "over 2.5", "HISS": "over 2.5", "r²SCAN": "over 2.5"}, "Marcus's_barrier_eV": {"HSE06": "over 2.5", "DD-r²SCAN": "over 2.5", "HISS": "over 2.5", "r²SCAN": "over 2.5"}, "emitted_light_eV": {"HSE06": 5.02, "DD-r²SCAN": 5.71, "HISS": 5.3, "r²SCAN": 4.83}, "its_width_at_0_K_eV": {"HSE06": 0.55, "DD-r²SCAN": 0.55, "HISS": 0.55, "r²SCAN": 0.54}, "absorbed_light_that_frees_the_carrier_eV": {"DD-r²SCAN": 10.39}, "doubts_on_the_cross_section": "In HSE06 the capture releases over three times its relaxation energy, where one vibration gives far too little, and other routes usually take over. An attractive centre often captures much faster through its hydrogen-like states.", "direct_multiphonon_cross_section_at_300_K_cm²": {"HSE06": "under 1e-24", "DD-r²SCAN": "under 1e-24", "HISS": "under 1e-24", "r²SCAN": "under 1e-24"}, "in_HSE06": {"coupling_eV_per_u½Å": 0.007, "coupling_taken_at": "Sn_Si–Zr_Si(+1)", "Sommerfeld_factor_at_300_K": 25.0}}, "hole_capture": {"reaction": "Sn_Si–Zr_Si(0) + h⁺ → Sn_Si–Zr_Si(+1)", "centre": "neutral", "energy_released_eV": {"HSE06": 0.51, "DD-r²SCAN": 2.31, "HISS": 1.19, "r²SCAN": -0.23}, "barrier_rests_on_an_extended_curve_in": "HSE06, DD-r²SCAN and r²SCAN", "barrier_on_the_curves_eV": {"DD-r²SCAN": 0.01}, "Marcus's_barrier_eV": {"HSE06": 0.26, "DD-r²SCAN": 0.0, "HISS": 0.12, "r²SCAN": 0.53}, "emitted_light_eV": {"DD-r²SCAN": 0.19}, "absorbed_light_that_frees_the_carrier_eV": {"HSE06": 2.81, "DD-r²SCAN": 4.87, "HISS": 3.67, "r²SCAN": 1.78}, "doubts_on_the_cross_section": "The coupling along the line is very weak, as it is where symmetry forbids it, so other vibrations, or a band just past the edge, may carry the capture.", "direct_multiphonon_cross_section_at_300_K_cm²": {"HSE06": 2.4e-21, "DD-r²SCAN": 1.4e-15, "HISS": 5.2e-18, "r²SCAN": "under 1e-24"}, "its_range_among_the_hybrids_in_decades": 5.8, "in_HSE06": {"coupling_eV_per_u½Å": 0.0022, "coupling_taken_at": "Sn_Si–Zr_Si(+1)", "Sommerfeld_factor_at_300_K": 1.0, "coefficient_at_300_K_cm³_per_s": 1.4e-14, "cross_section_cm²": {"150 K": "under 1e-24", "450 K": 1.1e-19}, "its_activation_energy_near_300_K_eV": 0.3}}, "agreement_between_methods": {"the_level_lies": {"in the gap's lower half": "HSE06, DD-r²SCAN and HISS", "outside the gap": "r²SCAN"}, "the_lower_barrier_on_the_curves_is": {"the hole's": "HSE06, DD-r²SCAN, HISS and r²SCAN"}, "the_electron's_capture_is": {"inverted": "HSE06, DD-r²SCAN, HISS and r²SCAN"}, "the_hole's_capture_is": {"not inverted": "HSE06, HISS and r²SCAN", "inverted": "DD-r²SCAN"}, "range_of_λ_among_the_hybrids_as_percent_of_its_mean": 19}, "atoms_in_HSE06": {"orbital_that_takes_the_carrier": "By Löwdin's projections at x = 0.43 and one k-point, which can make like atoms differ, it has 81% on O1 (mostly p) and 6% on O2 (mostly p), and 0% on the half of the atoms that is furthest from the defect.", "bonds_and_near_distances_that_change_most_Å_from_+1_to_0": ["O9–Zr1 2.743 → 3.743", "O8–Zr1 2.339 → 3.181", "O1–Zr1 2.331 → 1.910", "O1–Sn1 2.008 → 1.898", "Si2–O8 1.695 → 1.632", "Si1–O8 1.677 → 1.629"], "columns": "atom | place at x = 0, in Å from the defect's middle | move to x = 1, in Å | moments at x = 0 and 1, in μB | Bader charges likewise", "nearest_atoms": ["Sn1 | -1.76 0.45 -1.35 | -0.13 0.01 -0.17 | 0.03 0.00 | 2.60 2.60", "Zr1 | 1.25 -0.53 1.00 | -0.43 0.44 -0.47 | 0.00 0.00 | 2.71 2.68", "O1 | 0.06 0.72 -0.56 | -0.17 -0.01 -0.38 | 0.88 0.00 | -0.67 -1.26", "O2 | 0.82 1.13 1.87 | -0.12 0.10 0.06 | 0.04 0.00 | -1.44 -1.50", "O3 | 2.37 -0.36 -0.51 | 0.18 0.04 0.23 | 0.03 0.00 | -1.45 -1.50", "O4 | -2.94 -0.16 0.01 | -0.01 -0.04 -0.07 | 0.00 0.00 | -1.47 -1.49", "O5 | -1.87 -0.81 -2.78 | -0.11 -0.07 -0.11 | 0.01 0.00 | -1.47 -1.48", "O6 | -2.32 2.10 -2.13 | -0.11 0.08 0.00 | 0.00 0.00 | -1.48 -1.48", "O7 | -0.38 -1.55 0.85 | 0.17 -0.11 0.14 | 0.00 0.00 | -1.48 -1.51", "O8 | 2.94 -0.63 2.62 | 0.12 -0.05 0.09 | 0.00 0.00 | -1.65 -1.68", "O9 | 2.86 -2.73 1.31 | 0.19 -0.22 0.15 | 0.00 0.00 | -1.67 -1.68", "Si1 | 3.99 -1.82 2.07 | 0.04 -0.02 0.04 | 0.00 0.00 | 3.33 3.35", "Si2 | 3.00 0.40 3.96 | 0.03 -0.05 0.01 | 0.00 0.00 | 3.34 3.35"]}, "curves_in_HSE06": {"columns": "x | Q in u½Å | the cell's energy in eV above its own minimum, of Sn_Si–Zr_Si(+1) | of Sn_Si–Zr_Si(0). Brackets mark a point that the curve leaves out, as one charge's electrons are changing their state there or before it, and a dash one that wasn't obtained.", "points": ["-0.57 | -5.18 | 2.637 | 6.363", "-0.44 | -4.01 | 1.431 | 4.774", "-0.31 | -2.80 | 0.629 | 3.571", "-0.20 | -1.77 | 0.227 | 2.815", "0.00 | 0.00 | 0.000 | 1.959", "0.14 | 1.29 | 0.083 | 1.563", "0.29 | 2.59 | 0.268 | 1.257", "0.43 | 3.88 | 0.477 | 0.968", "0.57 | 5.17 | 0.658 | 0.661", "0.71 | 6.46 | 0.795 | 0.352", "0.86 | 7.76 | (0.841) | 0.103", "1.00 | 9.05 | (0.822) | 0.000", "1.17 | 10.61 | (0.994) | 0.193", "1.30 | 11.76 | (1.386) | 0.619", "1.44 | 13.04 | – | 1.409", "1.59 | 14.37 | – | 2.601"]}, "host_crystal": {"primitive_cell_Å": ["4.9192 0.0000 0.0000", "-2.4596 4.2602 0.0000", "0.0000 0.0000 5.4160"], "supercell_matrix": [[-2, 1, 0], [-2, -3, 0], [2, 1, 2]], "nearest_image_Å": 13, "means_over_directions_in_r²SCAN": {"optical_permittivity": 2.4, "static_permittivity": 4.5, "mean_longitudinal_optical_phonon_meV": 124}, "masses_of_one_band_and_valley_in_HSE06": {"electron": {"density_of_states": 0.49, "harmonic_mean": 0.49}, "hole": {"density_of_states": 4.2, "harmonic_mean": 3.0}}}, "notes_on_the_results": {"notes_with_values_in_HSE06_unless_they_name_another_method": ["In Sn_Si–Zr_Si(+1), Zr has left its site.", "In the search for starts this pair at 0 lay above its separated parts at every Fermi level, so there it isn't bound, and would last only while they can't move.", "In HSE06, DD-r²SCAN, HISS and r²SCAN an atom moves by over 0.6 Å, so one straight vibration describes the change only roughly.", "In r²SCAN the level lies outside the gap, so one of the two charges would give up its carrier to a band.", "A level that involves a strongly relaxed state can depend on the cell. "]}, "run_times": ["HSE06 relaxation and search for lower electronic states in our DFT code, 3 runs (144 atoms): 18 to 49 s each on one H100.", "HSE06 in our DFT code: both charges' relaxations, the points of both curves, and the searches for lower electronic states (144 atoms): 198 s on one H100.", "HSE06 relaxation of the perfect supercell, and band edges in the primitive cell, in our DFT code (144 atoms): 15 s on one H200.", "HSE06 electron–phonon couplings with the band edges in our DFT code (144 atoms): 112 s on one H100.", "DD-r²SCAN in our DFT code: both charges' relaxations, the points of both curves, and the searches for lower electronic states (144 atoms): 263 s on one H100.", "DD-r²SCAN relaxation of the perfect supercell, and band edges in the primitive cell, in our DFT code (144 atoms): 14 s on one H200.", "HISS in our DFT code: both charges' relaxations, the points of both curves, and the searches for lower electronic states (144 atoms): 254 s on one H100.", "HISS relaxation of the perfect supercell, and band edges in the primitive cell, in our DFT code (144 atoms): 24 s on one H200.", "r²SCAN in our DFT code: both charges' relaxations, the points of both curves, and the searches for lower electronic states (144 atoms): 708 s on 32 vCPUs (AMD EPYC 9755).", "r²SCAN relaxation of the perfect supercell, and band edges in the primitive cell, in our DFT code (144 atoms): 10 s on 32 vCPUs (AMD EPYC)."]}